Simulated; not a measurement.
{"formula": "TiPt2Cu2", "space_group": "C2/m", "property": "relaxed structure and formation energy", "method": {"name": "r²SCAN", "program": "our DFT code", "known_error": "On alloys and other crystals with few anions or none in our tests, it missed measured formation enthalpies by 0.05 eV per atom and volumes by 1.5% on average. Its competing phases and elements may have used any of our builds. Put on one zero, their energies agreed within 0.13 meV per atom in nine of ten, but about one magnetic run in fifty ended in another state."}, "notes": ["A learned potential took the relaxation's first steps, and DFT finished it. No distortion of lower symmetry was looked for, except any that an order of spins or orbitals brings, so the crystal may be unstable against one.", "The values with spin–orbit coupling rest on a further run, with no atom moved. All the others leave it out. In our tests on six compounds, our DFT code and VASP differed by 0.01 eV per atom on average in the coupling's effect on the formation energy.", "The hull is built from a list of measured and predicted phases of these elements, in the same method. Most of those were relaxed by a learned potential and then loosely by DFT, which in a few left the potential's cell as it was.", "In our tests the cohesive energies of 22 transition metals missed by 0.4 eV per atom on average, and a compound carries its elements' errors in proportion.", "The states at the Fermi level are averaged over about 0.1 eV.", "The formation energy is relative to ω-Ti (lower in r²SCAN than its usual form), fcc Pt and fcc Cu.", "Our list of phases has no other structure of this formula, so none was compared."], "values": {"formation_energy_eV_per_atom": -0.566, "energy_above_hull_meV_per_atom": 92, "cohesive_energy_eV_per_atom": 5.33, "band_gap_eV": 0.0, "states_at_fermi_level_per_eV_per_atom": 0.45, "unenhanced_sommerfeld_coefficient_mJ_per_K2_per_mol_of_atoms": 1.05, "density_g_per_cm3": 13.58, "volume_Å3_per_atom": 13.82, "magnetic_order": "none", "formation_energy_with_spin_orbit_eV_per_atom": -0.553, "band_gap_with_spin_orbit_eV": 0.0, "states_at_fermi_level_with_spin_orbit_per_eV_per_atom": 0.45, "dimensions_of_bonding": 3, "is_polar": false, "nearest_neighbours_Å": {"Ti–Pt": 2.61, "Cu–Cu": 2.64}, "neighbours": {"Ti": "6 Pt (4 at 2.61 and 2 at 2.78 Å) and 6 Cu (2 at 2.67 and 4 at 2.75 Å) [cuboctahedron]", "Pt": "3 Ti (2 at 2.61 and 1 at 2.78 Å), 6 Cu at 2.66 to 2.73 Å and 3 Pt (1 at 2.74 and 2 at 2.78 Å) [cuboctahedron]", "Cu": "3 Cu (2 at 2.64 and 1 at 2.67 Å), 6 Pt at 2.66 to 2.73 Å and 3 Ti (1 at 2.67 and 2 at 2.75 Å) [cuboctahedron]"}, "shortest_distances_of_other_pairs_Å": {"Ti–Ti": 3.78}, "lowest_mixture_of_other_formulas": [{"formula": "TiPt2Cu", "space_group": "I4/mmm", "share_of_atoms": 0.8, "formation_energy_eV_per_atom": -0.822, "structure_is_from": "Alexandria"}, {"formula": "Cu", "share_of_atoms": 0.2}], "energy_above_that_mixture_meV_per_atom": 92}, "structure": {"cell": {"a": 8.434, "b": 3.778, "c": 5.93, "beta": 133.02}, "sites": [["Ti", "2a", 0, 0, 0], ["Pt", "4i", 0.4091, 0, 0.2013], ["Cu", "4i", 0.1945, 0, 0.5903]], "relaxed_in": "r²SCAN", "before_relaxation": {"source": "a calculated one from the Alexandria database", "space_group": "C2/m", "cell": {"a": 8.486, "b": 3.82, "c": 5.967, "beta": 132.75}, "sites": [["Ti", "2a", 0, 0, 0], ["Pt", "4i", 0.4079, 0, 0.2], ["Cu", "4i", 0.1947, 0, 0.5903]]}}, "notes_on_the_results": {"notes": ["No lower state came from starting with parallel or opposed spins."]}, "run_times": {"relaxation_and_ground_state": ["The learned potential PET-MAD, first guess at the structure, which DFT may not use (5 atoms): 12 s on 4 vCPUs (AMD EPYC).", "Our DFT code, r²SCAN single point, 7 runs (5 atoms): from 13 s (500 k-points, light settings) to 33 s (1,296 k-points) on 4 vCPUs (Intel Xeon), summing to 2.7 min.", "Our DFT code, r²SCAN single point, 4 runs (10 atoms, spin-polarised, light settings): from 9 s (250 k-points) to 26 s (240 k-points) on 16 vCPUs (Intel Xeon), summing to 59 s.", "Our DFT code, r²SCAN relaxation, 2 runs (5 atoms): 9 s (1,296 k-points, 4 steps) and 13 s (560 k-points, 5 steps) on 16 vCPUs.", "Our DFT code, r²SCAN single point with band energies (5 atoms, 672 k-points, bands at 814 k-points): 15 s on 16 vCPUs (Intel Xeon).", "Our DFT code, r²SCAN single point with density of states (5 atoms, 300 k-points, 2,400-point k-mesh for the density of states): 14 s on 16 vCPUs (Intel Xeon).", "Our DFT code, r²SCAN+SOC single point with density of states (5 atoms, 300 k-points, 2,400-point k-mesh for the density of states): 58 s on 16 vCPUs (Intel Xeon).", "Together these used 56 vCPU-minutes."]}}